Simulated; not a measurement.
{"formula": "C2H7FeO8P", "space_group": "P2_1/c", "property": "electric field gradients and quadrupole couplings", "method": {"name": "r²SCAN+U+rVV10 (U = 2.5 eV on Fe)", "program": "dft", "known_error": "In our tests on 74 crystals, none a known magnet or with a U, 83 quadrupole couplings lay typically 10% from the measured ones, but small ones can be far off, and in four salts with nearly degenerate d orbitals Fe's Mössbauer splittings were mostly 1.6 to 3 times too large."}, "notes": ["The gradients are for atoms at rest. Vzz is the tensor's principal value of largest size. A coupling is the size of eQVzz/h, for the isotope's tabulated quadrupole moment Q (Stone, IAEA, INDC(NDS)-0833, 2021). A site's number counts its element's sites in the structure's order.", "The gradients are those of the magnetic state, whose order, uneven filling of the orbitals or slight distortion can give a site a gradient or an asymmetry that the structure's symmetry forbids. Where it makes a site's atoms differ, the largest is given. An NQR line leaves out the hyperfine field of that order, which would split it.", "Our tests had no ²H. Where water or a CH₃, NH₃ or NH₄ group turns, a measured coupling is an average, and can be far smaller.", "The remaining notes are on the crystal's structure and ground state.", "In our tests on oxides, the gap in r²SCAN with a U missed measured ones by 0.5 eV on average, and was about as often too wide as too narrow.", "r²SCAN+U+rVV10 can choose the wrong magnetic order, or give one to a crystal that really has none."], "caution": "Some of these results are doubtful; see the notes after them.", "values": {"sites": {"Fe": {"Vzz_1e21_V_per_m2": 20.4, "asymmetry": 0.19}, "H1": {"Vzz_1e21_V_per_m2": 3.17, "asymmetry": 0.16, "isotope": "2H", "quadrupole_coupling_size_MHz": 0.219, "highest_NQR_line_MHz": 0.173}, "H2": {"Vzz_1e21_V_per_m2": 3.07, "asymmetry": 0.12, "isotope": "2H", "quadrupole_coupling_size_MHz": 0.212, "highest_NQR_line_MHz": 0.165}, "H3": {"Vzz_1e21_V_per_m2": 3.23, "asymmetry": 0.11, "isotope": "2H", "quadrupole_coupling_size_MHz": 0.223, "highest_NQR_line_MHz": 0.174}, "H4": {"Vzz_1e21_V_per_m2": 2.6, "asymmetry": 0.09, "isotope": "2H", "quadrupole_coupling_size_MHz": 0.179, "highest_NQR_line_MHz": 0.139}, "H5": {"Vzz_1e21_V_per_m2": 2.18, "asymmetry": 0.13, "isotope": "2H", "quadrupole_coupling_size_MHz": 0.151, "highest_NQR_line_MHz": 0.118}, "H6": {"Vzz_1e21_V_per_m2": 3.56, "asymmetry": 0.13, "isotope": "2H", "quadrupole_coupling_size_MHz": 0.246, "highest_NQR_line_MHz": 0.193}, "H7": {"Vzz_1e21_V_per_m2": 3.46, "asymmetry": 0.13, "isotope": "2H", "quadrupole_coupling_size_MHz": 0.239, "highest_NQR_line_MHz": 0.187}, "C1": {"Vzz_1e21_V_per_m2": 3.72, "asymmetry": 0.33}, "C2": {"Vzz_1e21_V_per_m2": 3.9, "asymmetry": 0.15}, "P": {"Vzz_1e21_V_per_m2": 3.01, "asymmetry": 0.86}, "O1": {"Vzz_1e21_V_per_m2": -10.3, "asymmetry": 0.91, "Vzz_axis": "at 89° to its shortest bond (to C)", "isotope": "17O", "quadrupole_coupling_size_MHz": 6.4, "highest_NQR_line_MHz": 1.72}, "O2": {"Vzz_1e21_V_per_m2": -16.9, "asymmetry": 0.87, "Vzz_axis": "at 87° to the line to its nearest atom, an H", "isotope": "17O", "quadrupole_coupling_size_MHz": 10.4, "highest_NQR_line_MHz": 2.82}, "O3": {"Vzz_1e21_V_per_m2": -11.4, "asymmetry": 0.84, "Vzz_axis": "at 86° to the line to its nearest atom, an H", "isotope": "17O", "quadrupole_coupling_size_MHz": 7.05, "highest_NQR_line_MHz": 1.91}, "O4": {"Vzz_1e21_V_per_m2": -11.1, "asymmetry": 0.79, "Vzz_axis": "at 88° to its shortest bond (to C)", "isotope": "17O", "quadrupole_coupling_size_MHz": 6.87, "highest_NQR_line_MHz": 1.88}, "O5": {"Vzz_1e21_V_per_m2": 11.3, "asymmetry": 0.64, "Vzz_axis": "at 34° to the line to its nearest atom, an H", "isotope": "17O", "quadrupole_coupling_size_MHz": 6.97, "highest_NQR_line_MHz": 1.96}, "O6": {"Vzz_1e21_V_per_m2": 8.01, "asymmetry": 0.13, "Vzz_axis": "towards a neighbouring P", "isotope": "17O", "quadrupole_coupling_size_MHz": 4.96, "highest_NQR_line_MHz": 1.48}, "O7": {"Vzz_1e21_V_per_m2": -14.2, "asymmetry": 0.64, "Vzz_axis": "at 89° to the line to its nearest atom, an H", "isotope": "17O", "quadrupole_coupling_size_MHz": 8.8, "highest_NQR_line_MHz": 2.47}, "O8": {"Vzz_1e21_V_per_m2": 8.0, "asymmetry": 0.28, "Vzz_axis": "towards a neighbouring P", "isotope": "17O", "quadrupole_coupling_size_MHz": 4.95, "highest_NQR_line_MHz": 1.46}}}, "structure": {"cell": {"a": 5.64, "b": 15.359, "c": 7.762, "beta": 108.23}, "sites": [["Fe", "4e", 0.2344, 0.1335, 0.4798], ["H", "4e", 0.0126, 0.7253, 0.7552], ["H", "4e", 0.0389, 0.5693, 0.8283], ["H", "4e", 0.2165, 0.6304, 0.9756], ["H", "4e", 0.2113, 0.6951, 0.497], ["H", "4e", 0.273, 0.072, 0.9967], ["H", "4e", 0.4605, 0.5191, 0.1496], ["H", "4e", 0.4458, 0.5569, 0.714], ["C", "4e", 0.1381, 0.5726, 0.3588], ["C", "4e", 0.2044, 0.6685, 0.3647], ["P", "4e", 0.4856, 0.1818, 0.1658], ["O", "4e", 0.0207, 0.0427, 0.2819], ["O", "4e", 0.028, 0.7138, 0.2195], ["O", "4e", 0.0482, 0.6271, 0.8865], ["O", "4e", 0.2577, 0.5284, 0.4934], ["O", "4e", 0.2837, 0.1383, 0.0027], ["O", "4e", 0.437, 0.2227, 0.6692], ["O", "4e", 0.4556, 0.0441, 0.6605], ["O", "4e", 0.4948, 0.6342, 0.1563]], "relaxed_in": "r²SCAN+U+rVV10 (U = 2.5 eV on Fe)", "starting_structure": "a measured one from the Crystallography Open Database"}, "ground_state": {"method": "r²SCAN+U+rVV10", "program": "dft", "energy_above_hull_meV_per_atom": 92, "magnetic_order": "antiferromagnetic", "kind_of_order_is_decided_in_this_method": false}, "notes_on_the_results": {"notes": ["By Löwdin's projections, O2's p orbital along the axis of Vzz holds 1.92 electrons, and the two across it 1.50 each on average; O3's p orbital along the axis of Vzz holds 1.90 electrons, and the two across it 1.59 each on average; O7's p orbital along the axis of Vzz holds 1.96 electrons, and the two across it 1.58 each on average. These counts move charge from anions to cations, so they compare only between sites with like neighbours, and to about 0.03 electron. In our tests such counts followed large changes of a gradient, but not always those of about 10%.", "Where the asymmetry is near 1, Vzz's sign and axis say little.", "The remaining notes are on the crystal's structure and ground state.", "The magnetic order is undecided, since the lowest states are too close to rank with confidence.", "The electrons with a U may settle in several states, and this is the lowest that a search found in this cell."]}, "run_times": {"this_property": ["r²SCAN+U+rVV10 single point with electric field gradients (76 atoms, 60 k-points, spin-polarised): 2.6 min on 16 vCPUs (AMD EPYC).", "r²SCAN+U+rVV10 single point (76 atoms, 60 k-points, spin-polarised): 3.1 min on 16 vCPUs (AMD EPYC).", "Together these used 92 vCPU-minutes."]}}